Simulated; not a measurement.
{"formula": "MnInTeO6", "space_group": "Pc", "property": "band gap", "method": {"name": "HSE06, without phonons or spin–orbit coupling, but for the values that name the coupling", "program": "dft", "known_error": "In our tests on 44 magnetic insulators of 3d metals, HSE06 missed the measured gap, mostly an edge of absorption, by 0.7 eV on average, and was usually too wide."}, "notes": ["HSE06's band edges were sought on its k-mesh, at points where the ground state's bands lie at or near their edges, and where its own levels pointed to a narrower gap. So a place that symmetry doesn't fix is usually taken from those bands, and is only rough.", "That is with the moments along c, and is only an estimate, since a magnet's band edges may be other states in the two methods.", "Coordinates of k are in the reciprocal axes of the conventional cell.", "The remaining notes are on the crystal's structure and ground state.", "r²SCAN+U can choose the wrong magnetic order, or give one to a crystal that really has none.", "With a U, an order of the d orbitals can distort a crystal far more than it really does."], "caution": "The crystal's structure or ground state is in some doubt; see the notes after the results.", "values": {"band_gap_eV": 2.28, "gap_type": "indirect", "valence_top_at": "zone-boundary point k = (0, 0.5, 0)", "conduction_bottom_at": "zone-boundary point k = (0.5, 0.5, −0.5)", "least_direct_gap_eV": 2.73, "least_direct_gap_at": "near k = (0.16, 0.47, −0.42)", "band_gap_with_spin_orbit_eV": 2.28, "sizes_of_the_largest_moments_within_atomic_spheres_μB": {"Mn": 3.36}}, "structure": {"cell": {"a": 4.721, "b": 4.724, "c": 10.329, "beta": 115.04}, "sites": [["Mn", "2a", 0, 0.2396, 0], ["In", "2a", 0.3366, 0.2671, 0.3326], ["Te", "2a", 0.6701, 0.2392, 0.666], ["O", "2a", 0.016, 0.4121, 0.8322], ["O", "2a", 0.3342, 0.0458, 0.5136], ["O", "2a", 0.3824, 0.4753, 0.1626], ["O", "2a", 0.6484, 0.0468, 0.8238], ["O", "2a", 0.7286, 0.4389, 0.5169], ["O", "2a", 0.9615, 0.0546, 0.1574]], "relaxed_in": "r²SCAN+U (U = 1.7 eV on Mn)", "starting_structure": "a calculated one from the Alexandria database"}, "ground_state": {"method": "r²SCAN+U", "program": "dft", "energy_above_hull_meV_per_atom": 36, "band_gap_eV": 0.93, "band_gap_with_spin_orbit_eV": 0.93, "magnetic_order": "antiferromagnetic", "kind_of_order_is_decided_in_this_method": false}, "notes_on_the_results": {"notes": ["Spin–orbit coupling doesn't change the gap in r²SCAN+U on this structure, and so is taken not to change HSE06's.", "The remaining notes are on the crystal's structure and ground state.", "The crystal's relaxation began in space group P4_2nm with 18 atoms in the primitive cell, and didn't keep that symmetry.", "The magnetic order is undecided, since the lowest states are too close to rank with confidence.", "The gap depends on the order: in r²SCAN+U and on the same k-points, another state, with a net moment of 4.0 μB per formula unit, has a gap that is 0.05 eV narrower."]}, "run_times": {"this_property": ["HSE06 single point with band energies (18 atoms, 36 k-points, bands at 10 k-points, spin-polarised): 3.6 min on 16 vCPUs (Intel Xeon)."]}}